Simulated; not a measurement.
{"material": "amorphous SiO₂/largely crystalline HfO₂ with an oxide layer of 50% C and 50% Y", "family": "dipole layers between amorphous silica and largely crystalline hafnia", "design": {"dopant": "Y", "codopant": "C", "share": 50}, "added_cations_1e14_per_cm2": {"C": 3.63, "Y": 3.63}, "method": "Learned potentials made this structure. NEP89 quenched the two films, and PET-MAD relaxed them, and then, with every mass set to 25 u, melted the middle of the stack at 5000 K, held it at 3200 K for 4.5 ps, cooled it to 1400 K in 9 ps and then to 100 K, and relaxed it. r²SCAN at 500 eV (PAW, Γ point, dipole correction) then relaxed it for up to 12 steps, towards 0.12 eV/Å. Atoms tagged 0 stayed where the potentials put them, and those tagged 2 moved as one body. The undoped stacks' and crystalline oxides' values were calculated beforehand in the DFT code, with the same PAW files. A threshold shift is the vacuum step of a blank, which is the same stack with a layer of HfO₂, less this stack's. In trials with C alone, no chain of bonds joined the silica to the hafnia in 12 of 16 cells. The shift of such a cell is that of two separate faces with the oxide between them, and not of a bonded gate stack. About half of the carbon was free CO₂.", "check_against_measurements": "This method missed its check: for six elements, differences between mean shifts were 0.32 V off, where 0.25 was allowed and predicting no change gives 0.44. That supports a large change's direction, and not its size. The other quantities are unchecked. No measured shift was compared for C. Measured with Y alone, in other stacks: −0.14 V for 0.1 nm of its oxide, and −0.22 V for 0.7 nm (Zheng et al., IEEE Transactions on Electron Devices, 2022).", "limits": "There is no silicon channel, gate metal or fixed charge, and the layer was put at the interface by hand. The potentials have no explicit long-range electrostatics. PET-MAD's energies favour large dipoles more than r²SCAN's do, so it probably exaggerates differences between layers. The slab's free faces can set its gap. The melt's height is fixed by an assumed volume for each oxide, which the added thickness mostly repeats.", "note": "This is one small glass. Its step scatters from glass to glass by 0.6 to 1.2 V, depending on the layer, so only the mean of many is a prediction. A state's shares are as the DFT code divides it among the atoms, and another division would give other shares.", "zero_of_the_shifts": "The blank only adds HfO₂ to HfO₂, which should shift nothing, yet its vacuum step lies 0.26 ± 0.05 V from that of the stack with no layer, for an unknown cause. So the zero of these shifts is unsure by about that much, and those from the blank were mostly more negative than the measured ones.", "threshold_shift_of_all_cells_V": {"mean": -0.481, "standard_error": 0.088, "cells": 124, "mean_from_the_stack_with_no_layer": -0.215}, "r2SCAN": {"vacuum_step_hafnia_less_silica_eV": -0.754, "slab_gap_eV": 4.062, "highest_filled_state_shares": {"O": 0.94, "Si": 0.0, "Hf": 0.01, "C": 0.0, "Y": 0.05}, "lowest_empty_state_shares": {"O": 0.4, "Si": 0.0, "Hf": 0.59, "C": 0.0, "Y": 0.0}, "threshold_shift_V": -0.162, "largest_force_left_eV_per_angstrom": 0.073, "dopants": {"C": {"effective_coordination_number": 2.67, "oxygen_bond_angstrom": 1.249, "share_of_its_oxygens_on_Si": 0.09, "share_of_its_oxygens_on_Hf": 0.36}, "Y": {"effective_coordination_number": 5.43, "oxygen_bond_angstrom": 2.268, "share_of_its_oxygens_on_Si": 0.0, "share_of_its_oxygens_on_Hf": 0.71}}, "Si_O_Si_bridges": 47, "oxygens_on_one_Si": 2, "O_O_bonds": 0}, "structure_from_the_learned_potentials": {"cell_angstrom": [10.5, 10.5, 30.0], "elements": "O O O O O O O O O O Si O O Si O Si O Si Si Si O O Si O Si Si O O O O O O O O O Si Si Si Si O O O O Si Si Si Si O O O O O O Si O Si Si Si O Si Si O O O Si O O O O O O O O O Hf O O Hf O O O O Hf Hf O Hf Hf O O O O O O O Hf Hf Hf O O O Hf O O O O Hf O O O O O Hf Hf O O O O Hf O O O Hf Hf O O Hf Hf O O O Hf O Hf O O Hf Hf O Hf O Hf O O O O O O C O O Y Y C O O C O C O O O Y Y O O O", "tags": "1111110101100110011011001100011111101000000011001010110101000101010000002122121222221111211211111221122111122212122222112121221122222111112122111111111111111111111111", "positions_angstrom": [[2.252, 4.936, 12.185], [4.368, 6.54, 12.75], [9.395, 10.238, 10.829], [1.323, 0.461, 10.015], [9.61, 4.653, 11.226], [0.232, 3.959, 13.57], [4.453, 9.65, 6.808], [9.762, 0.7, 13.343], [8.537, 1.467, 6.36], [8.646, 6.995, 10.834], [3.807, 5.295, 11.849], [7.376, 3.233, 5.047], [0.946, 4.693, 7.048], [3.959, 2.455, 12.291], [5.694, 0.033, 10.571], [6.876, 3.673, 8.97], [5.668, 2.308, 6.572], [5.8, 0.047, 12.178], [1.764, 2.007, 10.266], [7.638, 4.477, 6.088], [7.442, 4.781, 9.973], [6.964, 2.125, 9.5], [7.037, 1.801, 5.832], [3.736, 7.984, 8.867], [1.521, 3.551, 12.67], [10.39, 10.3, 9.573], [4.227, 7.091, 6.46], [0.634, 2.072, 6.64], [2.06, 8.692, 6.942], [9.104, 8.719, 12.856], [4.658, 3.921, 12.118], [3.917, 5.749, 10.295], [7.358, 0.166, 12.556], [0.898, 2.67, 11.462], [9.339, 6.204, 13.287], [10.15, 5.696, 7.072], [8.496, 7.302, 12.445], [1.544, 3.213, 7.378], [5.978, 0.838, 9.219], [6.539, 0.26, 5.455], [0.088, 8.867, 8.774], [5.784, 6.479, 8.437], [7.687, 3.846, 7.586], [4.573, 2.698, 7.697], [5.5, 7.643, 12.35], [4.75, 6.946, 9.582], [0.469, 8.68, 7.192], [9.09, 5.178, 5.947], [5.605, 7.669, 10.734], [5.279, 3.87, 8.612], [5.157, 9.176, 12.785], [10.352, 9.984, 6.416], [3.285, 2.047, 10.86], [8.922, 10.257, 12.378], [9.738, 0.863, 8.547], [9.441, 4.655, 12.851], [5.798, 6.813, 6.83], [8.864, 5.572, 10.07], [4.536, 1.378, 8.653], [9.944, 0.983, 6.946], [3.575, 8.362, 7.278], [6.948, 7.209, 12.905], [6.461, 5.6, 6.001], [2.71, 2.655, 13.346], [6.073, 9.755, 6.671], [4.994, 1.325, 12.776], [9.519, 5.755, 8.565], [6.605, 8.215, 6.519], [3.15, 3.108, 7.037], [6.627, 10.364, 8.087], [1.504, 2.949, 8.965], [10.481, 7.232, 6.675], [4.675, 1.353, 23.136], [3.305, 7.897, 20.612], [1.173, 8.074, 24.526], [1.17, 9.328, 22.943], [9.876, 10.256, 21.357], [6.422, 5.489, 23.425], [8.352, 2.67, 15.228], [1.175, 6.602, 23.138], [6.421, 4.114, 24.896], [8.169, 9.33, 22.943], [9.923, 5.491, 23.426], [4.675, 2.822, 24.527], [4.855, 2.479, 19.266], [1.349, 3.646, 20.819], [9.702, 2.383, 18.773], [3.067, 2.684, 21.027], [8.172, 6.605, 23.135], [9.652, 5.44, 20.84], [1.238, 7.249, 19.221], [1.176, 4.076, 22.946], [4.693, 5.124, 19.204], [6.465, 5.196, 21.309], [10.234, 6.043, 18.991], [3.05, 6.302, 19.485], [3.24, 1.241, 19.514], [2.925, 1.675, 24.953], [2.922, 4.116, 24.904], [1.031, 1.711, 15.701], [8.032, 3.976, 20.912], [9.918, 1.676, 24.953], [2.925, 6.926, 24.953], [9.211, 1.082, 17.328], [2.962, 1.219, 17.534], [8.148, 9.185, 20.829], [9.386, 8.14, 19.647], [6.422, 9.366, 24.901], [8.173, 1.358, 23.127], [4.673, 6.604, 23.134], [4.891, 10.432, 19.328], [9.92, 0.24, 23.426], [4.802, 3.929, 20.819], [6.422, 6.923, 24.952], [9.923, 6.926, 24.952], [4.679, 9.329, 22.941], [4.67, 4.077, 22.945], [2.922, 0.24, 23.426], [3.789, 7.053, 17.676], [0.803, 9.878, 18.465], [1.172, 1.352, 23.143], [4.847, 9.107, 20.861], [4.674, 8.074, 24.525], [2.953, 5.215, 21.298], [2.923, 9.367, 24.894], [8.173, 2.824, 24.522], [9.762, 1.118, 15.297], [6.442, 2.657, 21.256], [8.173, 4.082, 22.94], [6.427, 1.673, 24.95], [8.172, 8.074, 24.527], [9.921, 4.117, 24.897], [6.425, 0.237, 23.425], [9.869, 2.883, 20.804], [1.58, 4.823, 19.169], [9.395, 9.524, 17.854], [6.468, 1.307, 19.736], [8.026, 10.474, 19.234], [1.173, 2.826, 24.53], [6.479, 0.06, 21.354], [2.924, 5.488, 23.43], [9.918, 9.367, 24.898], [6.466, 8.061, 20.665], [10.187, 9.748, 15.956], [4.956, 7.076, 15.819], [6.785, 4.247, 15.229], [7.685, 8.359, 17.203], [1.661, 8.683, 12.987], [2.879, 10.47, 21.108], [3.567, 4.246, 16.51], [1.957, 3.183, 17.114], [1.1, 9.074, 20.574], [7.707, 3.626, 14.69], [1.28, 2.214, 19.23], [7.47, 6.152, 17.62], [4.07, 7.636, 16.522], [3.448, 8.68, 16.186], [8.139, 7.177, 17.353], [1.53, 8.062, 12.024], [8.068, 3.932, 13.406], [9.478, 7.098, 17.313], [5.346, 5.176, 16.979], [1.879, 10.177, 16.523], [10.051, 4.11, 17.962], [1.801, 9.322, 13.949], [7.767, 2.898, 19.15]]}, "structure_after_r2SCAN": {"cell_angstrom": [10.5, 10.5, 30.0], "elements": "O O O O O O O O O O Si O O Si O Si O Si Si Si O O Si O Si Si O O O O O O O O O Si Si Si Si O O O O Si Si Si Si O O O O O O Si O Si Si Si O Si Si O O O Si O O O O O O O O O Hf O O Hf O O O O Hf Hf O Hf Hf O O O O O O O Hf Hf Hf O O O Hf O O O O Hf O O O O O Hf Hf O O O O Hf O O O Hf Hf O O Hf Hf O O O Hf O Hf O O Hf Hf O Hf O Hf O O O O O O C O O Y Y C O O C O C O O O Y Y O O O", "tags": "1111110101100110011011001100011111101000000011001010110101000101010000002122121222221111211211111221122111122212122222112121221122222111112122111111111111111111111111", "positions_angstrom": [[2.28, 4.951, 12.15], [4.381, 6.546, 12.732], [9.38, 10.188, 10.796], [1.323, 0.46, 10.013], [9.688, 4.654, 11.169], [0.285, 3.966, 13.545], [4.453, 9.65, 6.808], [9.898, 0.668, 13.236], [8.537, 1.467, 6.36], [8.653, 6.978, 10.837], [3.833, 5.307, 11.826], [7.376, 3.233, 5.047], [0.946, 4.693, 7.048], [4.01, 2.469, 12.256], [5.728, 0.033, 10.574], [6.876, 3.673, 8.97], [5.668, 2.308, 6.572], [5.857, 0.055, 12.181], [1.78, 2.002, 10.261], [7.638, 4.477, 6.088], [7.459, 4.766, 9.979], [6.964, 2.124, 9.488], [7.037, 1.801, 5.832], [3.736, 7.984, 8.867], [1.571, 3.567, 12.648], [10.391, 10.296, 9.568], [4.227, 7.091, 6.46], [0.634, 2.072, 6.64], [2.06, 8.692, 6.942], [9.129, 8.687, 12.853], [4.696, 3.934, 12.056], [3.926, 5.76, 10.274], [7.415, 0.162, 12.557], [0.934, 2.668, 11.463], [9.316, 6.141, 13.279], [10.15, 5.696, 7.072], [8.508, 7.274, 12.45], [1.544, 3.213, 7.378], [5.978, 0.838, 9.219], [6.539, 0.26, 5.455], [0.088, 8.867, 8.774], [5.784, 6.479, 8.437], [7.687, 3.846, 7.586], [4.573, 2.698, 7.697], [5.518, 7.649, 12.36], [4.76, 6.962, 9.585], [0.469, 8.68, 7.192], [9.09, 5.178, 5.947], [5.612, 7.681, 10.738], [5.279, 3.87, 8.612], [5.193, 9.192, 12.783], [10.352, 9.984, 6.416], [3.305, 2.027, 10.848], [8.972, 10.223, 12.362], [9.738, 0.863, 8.547], [9.492, 4.618, 12.788], [5.798, 6.813, 6.83], [8.878, 5.566, 10.065], [4.536, 1.378, 8.653], [9.944, 0.983, 6.946], [3.575, 8.362, 7.278], [6.96, 7.198, 12.9], [6.461, 5.6, 6.001], [2.776, 2.691, 13.32], [6.073, 9.755, 6.671], [5.048, 1.346, 12.754], [9.519, 5.755, 8.565], [6.605, 8.215, 6.519], [3.15, 3.108, 7.037], [6.627, 10.364, 8.087], [1.504, 2.949, 8.965], [10.481, 7.232, 6.675], [5.25, 1.31, 22.864], [3.838, 7.878, 20.391], [1.748, 8.031, 24.254], [1.745, 9.285, 22.67], [10.429, 10.205, 21.071], [6.997, 5.447, 23.153], [8.481, 2.555, 15.086], [1.75, 6.56, 22.866], [6.996, 4.072, 24.623], [8.744, 9.287, 22.671], [10.497, 5.448, 23.153], [5.25, 2.78, 24.255], [5.446, 2.473, 19.004], [1.896, 3.645, 20.565], [10.285, 2.299, 18.538], [3.636, 2.687, 20.748], [8.747, 6.563, 22.863], [10.301, 5.386, 20.616], [1.824, 7.289, 18.856], [1.751, 4.034, 22.674], [5.22, 5.107, 18.917], [7.051, 5.159, 21.02], [10.813, 6.057, 18.755], [3.605, 6.315, 19.22], [3.815, 1.272, 19.236], [3.499, 1.632, 24.681], [3.497, 4.073, 24.632], [1.307, 1.877, 15.623], [8.606, 3.914, 20.654], [10.493, 1.633, 24.681], [3.499, 6.884, 24.681], [9.547, 1.032, 17.126], [3.488, 1.36, 17.253], [8.687, 9.098, 20.577], [9.927, 8.034, 19.389], [6.997, 9.324, 24.629], [8.748, 1.315, 22.855], [5.248, 6.562, 22.862], [5.438, 10.427, 19.047], [10.495, 0.197, 23.154], [5.372, 3.924, 20.539], [6.996, 6.881, 24.68], [10.497, 6.883, 24.679], [5.254, 9.286, 22.668], [5.245, 4.035, 22.672], [3.497, 0.198, 23.153], [4.569, 7.246, 17.565], [1.251, 9.976, 18.236], [1.747, 1.31, 22.87], [5.388, 9.092, 20.579], [5.249, 8.031, 24.253], [3.525, 5.204, 21.024], [3.498, 9.324, 24.622], [8.748, 2.781, 24.25], [10.09, 1.176, 15.168], [7.016, 2.618, 21.002], [8.748, 4.039, 22.668], [7.002, 1.63, 24.678], [8.747, 8.032, 24.254], [10.496, 4.075, 24.625], [7.0, 0.195, 23.153], [10.428, 2.824, 20.55], [2.131, 4.844, 18.923], [9.882, 9.484, 17.599], [7.034, 1.27, 19.478], [8.535, 10.35, 18.984], [1.748, 2.783, 24.258], [7.038, 0.012, 21.086], [3.498, 5.445, 23.158], [10.492, 9.324, 24.626], [6.989, 8.024, 20.372], [10.675, 9.81, 15.717], [5.284, 7.228, 15.49], [6.87, 4.082, 15.041], [8.253, 8.307, 16.828], [2.168, 9.302, 12.901], [3.446, 10.465, 20.823], [3.85, 4.604, 16.318], [2.403, 3.345, 16.938], [1.674, 9.082, 20.313], [7.814, 3.473, 14.528], [1.842, 2.224, 19.005], [7.954, 6.094, 17.077], [4.529, 7.762, 16.346], [3.747, 8.726, 16.109], [8.677, 7.106, 16.955], [1.934, 8.558, 12.051], [8.161, 3.778, 13.241], [10.006, 7.0, 17.036], [5.755, 5.313, 16.689], [2.329, 10.345, 16.302], [10.59, 4.061, 17.773], [2.411, 10.07, 13.746], [8.357, 2.818, 18.917]]}, "run_times": ["melt and quench of 2 cells with the learned potential PET-MAD, 64 runs (166 atoms): 2,106 to 6,745 s each on 4 vCPUs (AMD EPYC, Intel Xeon).", "r²SCAN relaxation, 125 runs (166 atoms): 161 to 999 s each on 16 vCPUs (AMD EPYC, Intel Xeon).", "HSE06 single point, 4 runs (166 atoms): 435 to 1,223 s each on 16 vCPUs (AMD EPYC, Intel Xeon)."]}